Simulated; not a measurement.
{"formula": "Y5IrAg4", "space_group": "P4/mmm", "property": "orbital make-up of the electronic states", "method": {"name": "r²SCAN, with Löwdin's projections of the states", "program": "our DFT code", "known_error": "In our tests on 61 crystals, our DFT code and VASP agreed within 0.05 eV on a centre and 1 point on a share nine times in ten, but another choice of orbitals often changes a share by 10 to 60% of itself, and typically moves a centre by 0.1 eV, or by 0.3 for an early metal's d and 0.7 for a metal's p."}, "notes": ["Our DFT code projects the states on free atoms' orbitals, made orthogonal by Löwdin's method, and our own script averages over energy, so counts and shares are approximate.", "A shell's centre is the mean energy of the middle 80% of its filled states, over all its element's atoms, and its marks are the means around their 10% and 90% points. Its count includes its share of the bonds, so a formally empty shell has one too.", "Energies are from the Fermi level, and states are counted down to −12 eV, or −17 for Y 4d. A shell may have gaps between its marks, so its centre is a mean and needn't be a level. Weight in a distant band can pull a mark far out, and the centre too.", "Densities of states are of both spins, and are converged to about 5%, except beside narrow peaks and in dips. Those at the Fermi level are averaged over about 0.1 eV, so beside a steep edge they take in its tail.", "The rest of the states lies in shells that aren't named, such as most elements' outer s, or in no orbital, as between the atoms. Most metals' empty p shells aren't projected on, so their neighbours' counts and shares take in part of that weight.", "The d shell of Y is wide enough to take in part of the neighbours' states, so its weight in the filled states and at the Fermi level can be too high.", "These states are calculated without spin–orbit coupling, which would split Ir 5d."], "structure": {"cell": {"a": 3.552, "c": 18.225}, "sites": [["Y", "1a", 0, 0, 0], ["Y", "2g", 0, 0, 0.2038], ["Y", "2g", 0, 0, 0.4108], ["Ir", "1d", 0.5, 0.5, 0.5], ["Ag", "2h", 0.5, 0.5, 0.1013], ["Ag", "2h", 0.5, 0.5, 0.3053]], "relaxed_in": "r²SCAN", "starting_structure": "a calculated one from the Alexandria database"}, "values": {"filled_shells": {"Y 4d": {"electrons_per_atom": 2.1, "centre_eV": -2.1, "lower_mark_eV": -5.1, "upper_mark_eV": -0.3}, "Ir 5d": {"electrons_per_atom": 8.1, "centre_eV": -2.46, "lower_mark_eV": -3.5, "upper_mark_eV": -1.3}, "Ag 4d": {"electrons_per_atom": 9.7, "centre_eV": -5.26, "lower_mark_eV": -5.6, "upper_mark_eV": -4.7}}, "states_at_the_fermi_level_per_eV_per_atom": 0.67, "mean_states_per_eV_per_atom_in_ranges_from_the_fermi_level": {"−1.5 to 0 eV": 0.53, "−0.3 to 0 eV": 0.69, "0 to 0.3 eV": 0.63, "0 to 1.5 eV": 0.76}, "shares_at_the_fermi_level_percent": {"Y 4d": 58, "Ir 5d": 9, "Ag 4d": 4, "the rest": 29}, "states_at_the_fermi_level_per_eV_per_atom_of_its_element": {"Y 4d": 0.78, "Ir 5d": 0.57, "Ag 4d": 0.065}}, "ground_state": {"method": "r²SCAN", "program": "our DFT code", "energy_above_hull_meV_per_atom": 23, "magnetic_order": "none"}, "notes_on_the_results": {"notes": ["Within 1.5 eV of the Fermi level the density of states, per eV and atom and averaged over about 0.1 eV, is highest (1.25) at +0.60 eV. It stays above half of that from +0.23 to +0.97 eV. Within 1.5 eV of the Fermi level it is lowest (0.28) at −1.35 eV."]}, "run_times": {"this_property": ["Our DFT code, r²SCAN single point with density of states (10 atoms, 300 k-points, 1,444-point k-mesh for the density of states): 16 s on 16 vCPUs (AMD EPYC)."]}}